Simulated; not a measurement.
{"formula": "Cu3AsSeS3", "space_group": "Cm", "property": "optical response and colour of a metal", "method": {"name": "r²SCAN", "program": "dft", "known_error": "In our tests on 21 metals, its reflectance near 633 nm missed the measured one by 4 percentage points in the median, but by 19 to 28 in copper, TiN and AuAl₂, and in an earlier test by 38 in VN."}, "notes": ["The spectrum is that of independent particles, without local fields or spin–orbit coupling. The free electrons' damping isn't calculated, but taken as 0.1 eV. The transitions between bands are smeared by 0.1 eV, and their lifetimes, which would smooth peaks and dips, are left out.", "A reflectance is a flat surface's at normal incidence, and the colour is that of its mirror reflection in daylight. They and ε are means over polarisations. The film is free-standing and has that mean ε, and the sunlight is AM1.5G. The sphere is far smaller than the wavelength, and a value for a range is a mean over photon energy.", "r²SCAN puts the filled d bands of Cu too high, so any transitions from them begin too low, in a true metal by some tenths of an eV.", "The remaining notes are on the crystal's structure and ground state.", "r²SCAN puts Cu's and Ag's filled d levels too high, so such a compound's gap is typically 0.6 to 1.1 eV too narrow, and can close."], "caution": "Some of these results are doubtful; see the notes after them.", "values": {"unscreened_plasma_energy_of_free_electrons_eV": null, "polarisation_of_plasmon_and_onset": "none, as they are those of the mean ε", "lowest_plasmon_eV": null, "interband_onset_eV": null, "reflectance_percent": {"450 nm": 35, "550 nm": 31, "633 nm": 30, "650 nm": 30}, "permittivity_at_633_nm": {"ε1": 8.8, "ε2": 6.0}, "interband_ε2": {"0.5 eV": 11, "0.75 eV": 19, "1 eV": 13, "1.25 eV": 9.1, "1.5 eV": 5.8, "2 eV": 6.2, "3 eV": 9.6, "5 eV": 5.7}, "colour_CIELAB": {"L*": 62, "a*": 2, "b*": -5, "C*": 5}, "sunlight_absorbed_by_an_opaque_piece_percent": 66, "daylight_through_a_10_nm_film_percent": 49, "width_of_hyperbolic_range_eV": 0.0, "absorption_of_a_small_sphere_in_water_um2_per_um3": {"400 to 700 nm": 10, "700 to 1350 nm": 6.9}, "mean_interband_ε2_from_800_to_2500_nm": 12}, "structure": {"cell": {"a": 7.575, "b": 7.509, "c": 6.509, "beta": 125.25}, "sites": [["Cu", "2a", 0, 0, 0], ["Cu", "4b", 0.0046, 0.2646, 0.5262], ["As", "2a", 0.4894, 0, 0.0105], ["Se", "2a", 0.8767, 0, 0.2711], ["S", "2a", 0.3696, 0, 0.26], ["S", "4b", 0.3698, 0.2468, 0.7586]], "relaxed_in": "r²SCAN", "starting_structure": "a calculated one from the Open Quantum Materials Database"}, "ground_state": {"method": "r²SCAN", "program": "dft", "energy_above_hull_meV_per_atom": 33, "magnetic_order": "none"}, "notes_on_the_results": {"notes": ["In this method it is a semimetal, whose few free carriers depend on how the Fermi level is smeared. Their plasma energy comes out about 0.8 eV, which is too rough to count as a value, and the plasmon gets none either.", "Up to 8 eV, the mean ε₂ of the transitions between bands has local peaks of 20 at 0.7 eV, 9.7 at 3.0 eV and 9.4 at 6.9 eV. It is already over 1 at 0.3 eV, the lowest energy that is looked at, so no onset is given.", "At 633 nm, depending on the polarisation, the reflectance runs from 28 to 34%, a contrast of 6 points.", "Between 0.5 and 5 eV, a small sphere of it in water absorbs with its most prominent peak at 4.20 eV, where its cross-section for each volume is 39 μm² per μm³ and ε is 1.5 + 5.6i for the polarisation that absorbs most. The sphere's plasmon needs ε₁ near −3.5 and a small ε₂.", "From 6.93 eV to 7.16 eV, ε₁ is negative for one polarisation and positive for another. But to count as hyperbolic it has to be larger in size than ε₂ in both, and no such range is 0.05 eV wide. Within that stretch it comes nearest at 7.08 eV, where ε is −0.85 + 8.6i at 60° from a and 0.98 + 9.2i at 25° from c."]}, "run_times": {"this_property": ["r²SCAN single point with independent-particle optics (8 atoms, 384 k-points, 45 empty bands): 58 min on 4 vCPUs (AMD EPYC)."]}}